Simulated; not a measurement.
{"formula": "SrYIn2", "space_group": "P4/mmm", "property": "electric field gradients and quadrupole couplings", "method": {"name": "r²SCAN", "program": "dft", "known_error": "In our tests on 74 crystals, 83 quadrupole couplings of various elements lay typically 10% from the measured ones, and within 25% four times in five, though small ones can be far off."}, "notes": ["The gradients are for atoms at rest. Vzz is the tensor's principal value of largest size. A coupling is the size of eQVzz/h, for the isotope's tabulated quadrupole moment Q (Stone, IAEA, INDC(NDS)-0833, 2021).", "Spin–orbit coupling is left out, which can move the gradients at and beside In. In our tests it moved some heavy elements' by next to nothing, and Bi's in Bi₂Se₃ by over half."], "caution": "Some of these results are doubtful; see the notes after them.", "structure": {"cell": {"a": 5.561, "c": 3.806}, "sites": [["Y", "1a", 0, 0, 0], ["Sr", "1c", 0.5, 0.5, 0], ["In", "2e", 0, 0.5, 0.5]], "relaxed_in": "r²SCAN", "starting_structure": "a guess, made by putting other elements into a known structure and scaling its cell"}, "values": {"sites": {"Y": {"Vzz_1e21_V_per_m2": -1.03, "asymmetry": 0.0}, "Sr": {"Vzz_1e21_V_per_m2": 1.9, "asymmetry": 0.0, "isotope": "87Sr", "quadrupole_coupling_size_MHz": 14.0, "highest_NQR_line_MHz": 2.34}, "In": {"Vzz_1e21_V_per_m2": -3.85, "asymmetry": 0.59, "Vzz_axis": "at right angles to c", "isotope": "115In", "quadrupole_coupling_size_MHz": 71.8, "highest_NQR_line_MHz": 11.6}}}, "ground_state": {"method": "r²SCAN", "program": "dft", "energy_above_hull_meV_per_atom": 73, "magnetic_order": "none"}, "notes_on_the_results": {"notes": ["By Löwdin's projections, In's p orbital along the axis of Vzz holds 0.79 electrons, and the two across it 0.73 each on average. These counts move charge from anions to cations, so they compare only between sites with like neighbours, and to about 0.03 electron. In our tests an imbalance of under 0.2 electron followed the gradient poorly.", "At Y and Sr, a coarser mesh of k-points may change the gradient by up to a quarter, or by 0.04 × 10²¹ V/m² where it is small.", "The remaining notes are on the crystal's structure and ground state.", "The crystal's relaxation moved far from the starting structure.", "Another structure of this formula, one from Alexandria in space group P4/mmm too but with its atoms arranged differently, lies 55 meV per atom below the crystal."]}, "run_times": {"this_property": ["r²SCAN single point with electric field gradients (4 atoms, 8,232 k-points): 14 s on 16 vCPUs (Intel Xeon).", "r²SCAN single point with electric field gradients (4 atoms, 3,328 k-points): 19 s on 4 vCPUs (AMD EPYC).", "r²SCAN single point (4 atoms, 1,764 k-points): 13 s on 4 vCPUs (AMD EPYC).", "Together these used 5.9 vCPU-minutes."]}}